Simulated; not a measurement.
{"formula": "SrAs", "space_group": "P-62m", "property": "lattice thermal conductivity", "of": {"temperature_K": 600}, "method": {"name": "the phonons' Boltzmann equation with three-phonon, four-phonon and isotope scattering, and wave-like tunnelling between branches, on forces from r²SCAN+rVV10", "program": "The DFT code, phono3py 4.13 and FourPhonon 1.3, with our own scripts for the force constants", "known_error": "In our test of r²SCAN near 300 K on 44 crystals that are bonded in three dimensions, it lay typically 13% above single crystals' measured values and 50% above polycrystals', and one in ten was off by a factor of 2."}, "notes": ["The conductivity is a mean over directions, for the perfect lattice as it is at 0 K, whether or not that survives to this temperature.", "The force constants were fitted to the forces in 90 randomly displaced supercells, with Born charges found by perturbation theory with r²SCAN.", "The strongest bonds set the cubic forces' share, which says little of a loosely held atom.", "The carriers' medians are weighted by the heat that each mode carries, and that of the free path needn't be the product of the other two. These medians follow whichever modes still carry the heat, so more scattering can raise them.", "Branches are counted from the lowest at each wavevector.", "The phonons' mesh has 891 wavevectors, and a listed mode's share of the heat is that of all its equivalent wavevectors together. The modes nearest Γ also stand for the longer waves that the mesh misses, so their shares, and those of the lowest frequencies, depend on the mesh.", "Tunnelling between branches is in the conductivity, and is left out of the shares of the heat and of the medians.", "The grains' walls are taken to scatter every phonon. The values by axis within one grain have the bulk crystal's tunnelling.", "An element's sites are numbered in the order in which the structure lists them.", "Wavevectors q are in the reciprocal axes of the conventional cell."], "caution": "The crystal's structure or ground state is in some doubt; see the notes after the results.", "structure": {"cell": {"a": 8.268, "c": 6.188}, "sites": [["Sr", "3f", 0.3116, 0, 0], ["Sr", "3g", 0.646, 0, 0.5], ["As", "2e", 0, 0, 0.298], ["As", "4h", "1/3", "2/3", 0.2076]], "relaxed_in": "r²SCAN+rVV10", "starting_structure": "a calculated one from the Materials Project"}, "values": {"conductivity_W_per_m_K": 2.2, "conductivity_by_axis_W_per_m_K": {"a": 2.2, "b": 2.2, "c": 2.2}, "isotopically_pure_conductivity_W_per_m_K": 2.2, "conductivity_in_100_nm_grains_W_per_m_K": 1.8, "conductivity_by_axis_within_one_100_nm_grain_W_per_m_K": {"a": 1.8, "b": 1.8, "c": 1.8}, "frequency_below_which_heat_is_carried_in_100_nm_grains_cm-1": {"50%": 66, "90%": 122}, "percent_of_heat_by_the_lowest_three_branches_in_100_nm_grains": 53, "lattice_thermal_diffusivity_mm2_per_s": 1.6, "isochoric_heat_capacity_MJ_per_m3_K": 1.35, "heat_carriers": {"median_free_path_nm": 13, "median_speed_km_per_s": 2.2, "median_lifetime_ps": 5.6, "percent_of_heat_capacity_that_carries_half_the_heat": 2.4}, "frequency_below_which_heat_is_carried_cm-1": {"50%": 57, "90%": 115}, "percent_of_heat_by_frequency_cm-1": {"0 to 20": 11, "20 to 40": 22, "40 to 60": 20, "60 to 80": 19, "80 to 100": 11, "100 to 120": 8, "120 to 140": 6, "over 140": 3}, "percent_of_heat_by_branch": {"1": 24, "2": 12, "3": 26, "4": 4, "5": 3, "6": 5, "7 to 36": 25}, "modes_that_carry_the_most_heat": [{"branch": 3, "at": "q = (1/9, 0, 0)", "equivalent_wavevectors": 6, "frequency_cm-1": 22, "speed_km_per_s": 4.2, "lifetime_ps": 40, "percent_of_heat": 4.9}, {"branch": 1, "at": "q = (1/9, 0, 1/11)", "equivalent_wavevectors": 12, "frequency_cm-1": 17, "speed_km_per_s": 2.4, "lifetime_ps": 70, "percent_of_heat": 4.8}, {"branch": 1, "at": "q = (1/9, 0, 0)", "equivalent_wavevectors": 6, "frequency_cm-1": 12, "speed_km_per_s": 2.3, "lifetime_ps": 76, "percent_of_heat": 2.9}, {"branch": 3, "at": "q = (0, 0, 1/11)", "equivalent_wavevectors": 2, "frequency_cm-1": 21, "speed_km_per_s": 4.2, "lifetime_ps": 58, "percent_of_heat": 2.4}, {"branch": 3, "at": "q = (1/9, 0, 1/11)", "equivalent_wavevectors": 12, "frequency_cm-1": 30, "speed_km_per_s": 4.2, "lifetime_ps": 8.7, "percent_of_heat": 1.8}, {"branch": 3, "at": "q = (1/9, 1/9, 0)", "equivalent_wavevectors": 6, "frequency_cm-1": 38, "speed_km_per_s": 4.1, "lifetime_ps": 16, "percent_of_heat": 1.4}, {"branch": 3, "at": "q = (2/9, 1/9, 1/11)", "equivalent_wavevectors": 24, "frequency_cm-1": 60, "speed_km_per_s": 3.8, "lifetime_ps": 5.4, "percent_of_heat": 1.3}, {"branch": 2, "at": "q = (1/9, 0, 1/11)", "equivalent_wavevectors": 12, "frequency_cm-1": 17, "speed_km_per_s": 2.5, "lifetime_ps": 17, "percent_of_heat": 1.2}], "heat_capacity_weighted_anharmonic_linewidth_percent_of_frequency": 2.9, "cubic_forces_at_classical_thermal_displacements_percent_of_harmonic": 30, "four_phonon_percent_of_heat_carrying_phonons_scattering": 12, "tunnelling_percent_of_conductivity": 11}, "ground_state": {"method": "r²SCAN+rVV10", "program": "dft", "energy_above_hull_meV_per_atom": 0, "magnetic_order": "none"}, "notes_on_the_results": {"notes": ["The conductivity would be 14% higher without four-phonon scattering, and 1% higher in the relaxation-time approximation.", "Our own correction for the longest sound waves, which phono3py's mesh samples poorly, gives 8% of the conductivity.", "Tunnelling isn't calculated again for the mean values without four-phonon scattering, with one isotope of each element and in grains, but is held at 0.24 W/(m K).", "By the fitted force constants, the lowest optical mode at Γ is 91 cm⁻¹, moving the atoms mostly along c, with 100% of its kinetic energy on As (100% on As2); and the lowest mode of the waves that double the cell, at M, is 55 cm⁻¹, moving the atoms mostly perpendicular to c, with 52% of its kinetic energy on Sr (26% on Sr2 and 26% on Sr1) and 48% on As (46% on As2).", "A separate calculation of its harmonic spectrum, by frozen waves, found no imaginary mode at its own wavevectors.", "The remaining notes are on the crystal's structure and ground state.", "In r²SCAN+rVV10, a gap as narrow as this crystal's is often half the real one, or less."]}, "run_times": {"this_property": ["Drawing of randomly displaced supercells: 1 s on 4 vCPUs (AMD EPYC).", "r²SCAN+rVV10 single point, 94 runs: from 19 s (36 atoms, 18 k-points) to 2.0 min (60 atoms, 36 k-points) on 16 vCPUs, summing to 70 min.", "r²SCAN DFPT permittivity and Born charges with their ground state (12 atoms, 80 k-points, 252-point k-mesh for the density and further k-points of its own for the field's response): 86 s on 16 vCPUs (AMD EPYC).", "phono3py and FourPhonon, phonon Boltzmann transport with three-phonon scattering and randomly sampled four-phonon processes, after a fit of force constants to given forces (12 atoms, 891 three-phonon q-points): 3.7 min on 16 vCPUs (Intel Xeon).", "Together these used 20 vCPU-hours."]}}